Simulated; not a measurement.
{"formula": "ScTaSbO6", "space_group": "P4_2nm", "property": "lattice thermal conductivity", "of": {"temperature_K": 300}, "method": {"name": "harmonic phonons by finite displacements in r²SCAN", "program": "Our DFT code for the forces and phonopy 4.13 for the interpolation, with our own scripts for the force constants and sums", "known_error": "In our tests of r²SCAN, 11 of 136 crystals with a measured structure had an imaginary mode, and in 7 crystals whose lowest mode was at 20i to 73i cm⁻¹, VASP's lay within 9 cm⁻¹ of it."}, "notes": ["The electrons are smeared by 0.15 eV, which weakens any anomaly that comes from the Fermi surface.", "In a metal an imaginary mode can depend on the functional: in our test on a compound without moments, one of about 70i cm⁻¹ in r²SCAN was a real 75 in PBEsol.", "The k-points can move a metal's low modes far: in our tests a denser mesh raised one by half in one metal, and made a large imaginary one real in another.", "The values leave out spin–orbit coupling."], "caution": "Some of these results are doubtful; see the notes after them.", "structure": {"cell": {"a": 4.777, "c": 9.59}, "sites": [["Sc", "2a", 0, 0, 0], ["Ta", "2a", 0, 0, 0.3326], ["Sb", "2a", 0, 0, 0.6673], ["O", "4c", 0.193, 0.193, 0.1708], ["O", "4c", 0.1906, 0.1906, 0.4894], ["O", "4c", 0.2031, 0.2031, 0.8297]], "relaxed_in": "r²SCAN", "starting_structure": "a calculated one from the Alexandria database"}, "values": {"conductivity_W_per_m_K": null}, "ground_state": {"method": "r²SCAN", "program": "our DFT code", "energy_above_hull_meV_per_atom": 125, "magnetic_order": "none"}, "notes_on_the_results": {"notes": ["No conductivity was calculated, since the Boltzmann equation needs every phonon to be real.", "The imaginary modes weren't calculated again with more k-points, although too few can make one where the bands are steep.", "There are imaginary modes at 6 of the 6 wavevectors that were calculated. The lowest calculated mode is 548i cm⁻¹ at R. It has 96% of its kinetic energy on O. O moves furthest. So the crystal, as calculated, would distort at 0 K.", "The remaining notes are on the crystal's structure and ground state.", "By the formula's charges, its Sb has a partly filled s shell, so in the real crystal those ions may split into two valences and open a gap. In our tests BaBiO₃, SrBiO₃ and BiO₂ were metals with one Bi site, but had gaps in lower forms with two."]}, "run_times": {"this_property": ["Our DFT code, r²SCAN single point (18 atoms, 256 k-points): 45 s on 4 vCPUs (Intel Xeon).", "Our DFT code, r²SCAN single point, 73 runs: from 14 s (18 atoms, 256 k-points) to 1.9 min (36 atoms, 128 k-points) on 16 vCPUs, summing to 80 min.", "phonopy, phonon spectrum and thermal properties from given force constants (18 atoms): 2 s on 4 vCPUs (AMD EPYC).", "phonopy, phonon density of states from given force constants (18 atoms): 1 s on 4 vCPUs (AMD EPYC).", "Together these used 21 vCPU-hours."]}}